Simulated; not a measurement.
{"formula": "Tl2MnSnI6", "space_group": "R3", "property": "magnetic ground state among collinear orders", "method": {"name": "r²SCAN+U+rVV10 (U = 1.7 eV on Mn)", "program": "dft", "known_error": "On oxides and halides with a U in our tests, it told rightly whether a magnet has a net moment or is an antiferromagnet in 158 of 184, missed measured ordered moments by 0.3 μB on average, and gave an order to 10 of 11 that really have none. Its competing phases and elements may have used any of our builds. Put on one zero, their energies agreed within 0.13 meV per atom in nine of ten, but about one magnetic run in fifty ended in another state."}, "notes": ["The moments are spins alone, and a site's is that within a sphere whose radius is about 0.4 of its atom's shortest bond.", "The values with spin–orbit coupling rest on a further run, with no atom moved and the spins started along c. All the others leave it out.", "In our tests on five chlorides and bromides, the gap in r²SCAN with a U was up to 1.5 eV too narrow.", "With spin–orbit coupling a gap in r²SCAN+U+rVV10 is usually too narrow, so it needn't be nearer the real one than the gap without."], "caution": "Some of these results are doubtful; see the notes after them.", "values": {"magnetic_order": "antiferromagnetic", "kind_of_order_is_decided_in_this_method": true, "net_moment_μB_per_formula_unit": 0.0, "site_moments_μB": {"Mn": [4.6, -4.6]}, "with_spin_orbit": {"sizes_of_spin_moments_μB": {"Mn": 4.6}}, "without_it_on_the_same_k_points": {"sizes_of_spin_moments_μB": {"Mn": 4.6}}, "list_of_orders": [{"order": "the ground state's order (spins opposed in 1/3 of the Mn–Mn pairs at 8.27 Å)", "energy_meV_per_magnetic_atom": -8.8}, {"order": "spins opposed in all of the Mn–Mn pairs at 8.27 Å", "energy_meV_per_magnetic_atom": -8.4}, {"order": "spins opposed in 2/3 of the Mn–Mn pairs at 8.27 Å", "energy_meV_per_magnetic_atom": -1.1}, {"order": "parallel spins", "energy_meV_per_magnetic_atom": 0}]}, "structure": {"cell": {"a": 8.275, "c": 20.242}, "sites": [["Tl", "3a", 0, 0, 0], ["Tl", "3a", 0, 0, 0.4951], ["Mn", "3a", 0, 0, 0.7118], ["Sn", "3a", 0, 0, 0.2128], ["I", "9b", 0.0119, 0.415, 0.4561], ["I", "9b", 0.0841, 0.7299, 0.2934]], "relaxed_in": "r²SCAN+U+rVV10 (U = 1.7 eV on Mn)", "starting_structure": "a calculated one from the Alexandria database"}, "ground_state": {"method": "r²SCAN+U+rVV10", "program": "dft", "energy_above_hull_meV_per_atom": 61}, "notes_on_the_results": {"notes": ["By their coarse meshes of k-points, the list's energies can be several meV off.", "Spins are opposed in half of the Mn–Mn pairs at 8.27 Å and in all at 11.70 Å. The spins form alternating (101) layers, 6.8 Å apart. With its spins parallel, the net moment is 5.00 μB per formula unit, which counts the spin outside the spheres too.", "This is the lowest state found from four collinear starts. The list's distances and energies, per Mn, are from rougher runs with fewer k-points, on the structure relaxed from parallel spins. With the full k-points, and relaxed only where that promised a gain, this state lies 3.6 meV per Mn below parallel spins. Relaxing this order promised next to no gain, so its structure is the one to which the parallel start relaxed.", "The ground state's band edges weren't searched for again with spin–orbit coupling, so its gap with that may be too wide."]}}